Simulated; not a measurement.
{"formula": "Co2Al3", "space_group": "I4/mmm", "property": "plasma frequency and Fermi velocity", "method": {"name": "r²SCAN", "program": "The DFT code and BoltzTraP2 26.3.1", "known_error": "In our tests on 28 metals, its plasma frequencies missed the measured ones by 13% in the median and were mostly too high, most of all in the magnets Fe and FeSn, at 1.7 and 2.6 times the measured."}, "notes": ["BoltzTraP2 interpolated the bands from 1071 irreducible k-points. The sums over the Fermi surface are at 300 K, without spin–orbit coupling. The plasma frequency is Drude's, unscreened. All electrons are taken to have one mean free path λ, which isn't calculated. Correlations that make electrons heavier are left out.", "These are the figures of the magnetic order that is given, and can change much with that order.", "The remaining notes are on the crystal's structure and ground state.", "r²SCAN puts the magnetic metals Cr, Fe and Co too low in energy beside many of their compounds, so one that has been made can seem unstable, most of all where that element is among its competing phases.", "r²SCAN can give a metal moments that are too large, or that the real one lacks, and can choose the wrong order."], "caution": "The crystal's structure or ground state is in some doubt; see the notes after the results.", "structure": {"cell": {"a": 2.949, "c": 14.02}, "sites": [["Co", "4e", 0, 0, 0.3981], ["Al", "2a", 0, 0, 0], ["Al", "4e", 0, 0, 0.1899]], "relaxed_in": "r²SCAN", "starting_structure": "a calculated one from the Alexandria database"}, "values": {"plasma_frequency_eV": 3.71, "rms_fermi_velocity_1e5_m_per_s": 5.06, "resistivity_times_mean_free_path_1e-16_ohm_m2": 20.5, "lowest_plasma_frequency_eV": 1.48, "highest_plasma_frequency_eV": 4.43, "resistivity_times_mean_free_path_along_best_axis_1e-16_ohm_m2": 15.1, "resistivity_times_mean_free_path_along_worst_axis_1e-16_ohm_m2": 75.3}, "ground_state": {"method": "r²SCAN", "program": "dft", "energy_above_hull_meV_per_atom": 19, "magnetic_order": "antiferromagnetic", "kind_of_order_is_decided_in_this_method": false}, "notes_on_the_results": {"notes": ["The plasma frequency is 4.43 eV in the ab plane and 1.48 along c, with a root mean square of 3.71.", "The resistivity times λ is 15.1 × 10⁻¹⁶ Ω m² in the ab plane and 75.3 along c, with a harmonic mean of 20.5.", "The remaining notes are on the crystal's structure and ground state.", "The magnetic order is undecided, since the lowest states are too close to rank with confidence."]}, "run_times": {"this_property": ["r²SCAN single point with band energies, 8 runs (10 atoms, 800 k-points, spin-polarised): from 10 s (bands at 77 k-points) to 21 s (bands at 536 k-points) on 16 vCPUs (AMD EPYC), summing to 2.0 min.", "BoltzTraP2, band interpolation and Boltzmann transport, 4 runs (10 atoms, 12 bands): from 6 s (77 irreducible k-points) to 10 s (1,071 irreducible k-points) on 4 vCPUs (AMD EPYC), summing to 29 s.", "Together these used 35 vCPU-minutes."]}}